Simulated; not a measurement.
{"formula": "SrMg5", "space_group": "P6/mmm", "property": "relaxed structure and formation energy", "method": {"name": "r²SCAN", "program": "dft", "known_error": "On alloys and other crystals with few anions or none in our tests, it missed measured formation enthalpies by 0.05 eV per atom and volumes by 1.5% on average. Its competing phases and elements may have used any of our builds. Put on one zero, their energies agreed within 0.13 meV per atom in nine of ten, but about one magnetic run in fifty ended in another state."}, "notes": ["A learned potential took the relaxation's first steps, and DFT finished it. No distortion of lower symmetry was looked for, except any that an order of spins or orbitals brings, so the crystal may be unstable against one.", "The hull is built from a list of measured and predicted phases of these elements, in the same method. Most of those were relaxed by a learned potential and then loosely by DFT, which in a few left the potential's cell as it was.", "The states at the Fermi level are averaged over about 0.1 eV.", "A label such as Mg1 counts that element's sites, in the structure's order.", "The formation energy is relative to fcc Sr (ferromagnetic in r²SCAN, unlike the real metal; the moments lower that metal by about 8 meV per Sr atom) and hcp Mg.", "The relaxed crystal is itself among the listed phases, one from the Materials Project."], "structure": {"cell": {"a": 6.209, "c": 5.01}, "sites": [["Sr", "1a", 0, 0, 0], ["Mg", "2c", "1/3", "2/3", 0], ["Mg", "3g", 0.5, 0, 0.5]], "relaxed_in": "r²SCAN", "before_relaxation": {"source": "a calculated one from the Materials Project", "space_group": "P6/mmm", "cell": {"a": 6.188, "c": 5.029}, "sites": [["Sr", "1a", 0, 0, 0], ["Mg", "2c", "1/3", "2/3", 0], ["Mg", "3g", 0.5, 0, 0.5]]}}, "values": {"formation_energy_eV_per_atom": -0.051, "energy_above_hull_meV_per_atom": 19, "cohesive_energy_eV_per_atom": 1.78, "band_gap_eV": 0.0, "states_at_fermi_level_per_eV_per_atom": 0.53, "unenhanced_sommerfeld_coefficient_mJ_per_K2_per_mol_of_atoms": 1.24, "density_g_per_cm3": 2.08, "volume_Å3_per_atom": 27.88, "magnetic_order": "none", "dimensions_of_bonding": 3, "is_polar": false, "nearest_neighbours_Å": {"Mg–Mg": 3.08, "Sr–Mg": 3.58}, "neighbours": {"Sr": "18 Mg (6 at 3.58 and 12 at 3.99 Å)", "Mg1": "9 Mg (6 at 3.08 and 3 at 3.58 Å) and 3 Sr at 3.58 Å", "Mg2": "8 Mg (4 at 3.08 and 4 at 3.10 Å) and 4 Sr at 3.99 Å [icosahedron]"}, "lowest_mixture_of_other_formulas": [{"formula": "Sr6Mg23", "space_group": "Fm-3m", "share_of_atoms": 0.604, "formation_energy_eV_per_atom": -0.082, "structure_is_from": "the Materials Project"}, {"formula": "Sr2Mg17", "space_group": "P6_3/mmc", "share_of_atoms": 0.396, "formation_energy_eV_per_atom": -0.053, "structure_is_from": "the Materials Project"}], "energy_above_that_mixture_meV_per_atom": 19}, "notes_on_the_results": {"notes": ["Learned potentials relaxed some other structures of this formula and put them higher, and DFT didn't calculate them. The nearest are in space groups Pnma and C2/m, and are estimated to lie about 65 and 95 meV per atom higher.", "No moments survive from a start with parallel spins."]}, "run_times": {"relaxation_and_ground_state": ["r²SCAN single point, 4 runs (6 atoms): from 6 s (252 k-points, light settings) to 11 s (80 k-points, spin-polarised) on 4 vCPUs (Intel Xeon), summing to 33 s.", "r²SCAN relaxation (6 atoms, 288 k-points, 4 steps): 11 s on 4 vCPUs (Intel Xeon).", "r²SCAN single point with band energies (6 atoms, 392 k-points, bands at 136 k-points): 15 s on 4 vCPUs (Intel Xeon).", "Together these used 3.9 vCPU-minutes."]}}